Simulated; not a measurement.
{"formula": "CsNO2", "space_group": "P3_121", "property": "point defect", "of": {"defect": "Ba on Cs's site"}, "method": {"name": "r²SCAN supercell at one k-point, searched from several starting structures in PBEsol, relaxed in VASP, given its energies by single points in our DFT code, corrected for its size, and set against HSE06's band edges", "program": "VASP 6.6.1 for the supercells' structures, with our DFT code for their energies, our DFT code for the band edges and the permittivity, and pydefect 0.10.1 for the correction", "known_error": "Twenty donors' levels were 0.15 eV from measured ones on average, but the seven deeper than 0.1 eV were 0.4 off and the worst 1.4; formation energies were 0.5 eV off for Schottky and Frenkel pairs, nearly all in halides, and a like calculation of neutral oxygen vacancies was 0.8 eV off. All those tests but the oxygen vacancies' had VASP's energies for the supercells, and not our DFT code's. The cells weren't relaxed again in our DFT code, which would usually change the energies only slightly. A capture's relaxation and emission peak are more sensitive to that."}, "notes": ["Charges from +1 to −1 were calculated, in a supercell of 48 atoms whose images lie 9.9 Å apart. There, at one mean-value k-point, away from Γ, VASP relaxed twelve defect structures with PBEsol, and then, with r²SCAN, the best at each charge that the defect held. A relaxation stops, often at its first step in the second functional, once it is predicted to gain under 4 meV more in the first or 8 meV in the second, and that gain is counted. One that runs out of steps may have up to 50 meV left. The size correction (after Kumagai and Oba) uses a static permittivity of 6.1 to 6.8 by axis.", "The remaining notes are on the crystal's structure and ground state.", "The gap in r²SCAN is typically 20 to 30% too narrow, by our tests."], "caution": "Some of these results are doubtful; see the notes after them.", "structure": {"cell": {"a": 5.934, "c": 7.889}, "sites": [["Cs", "3a", 0.303, 0, "1/3"], ["N", "3b", 0.3166, 0, "5/6"], ["O", "6c", 0.1087, 0.4847, 0.0524]], "relaxed_in": "r²SCAN", "starting_structure": "a calculated one from the Materials Project"}, "values": {"host_band_gap_eV": 4.29, "stable_charges": [1, 0], "further_charges_may_be_stable": true, "transition_levels": [{"charges": "+1/0", "above_valence_band_eV": 2.26, "below_conduction_band_eV": 2.03, "kind": "electron localised at the defect"}], "formation_energy_with_fermi_level_at_valence_band_top_eV": {"+1": -1.05, "0": 1.21}, "formation_energy_with_fermi_level_in_mid_gap_eV": 1.09, "growth_for_these_energies": {"chemical_potentials_from_elements_at_0_K_eV": {"Ba": -4.12, "Cs": -1.02}, "in_equilibrium_with": ["solid CsNO₃", "solid BaO from the Materials Project", "solid Cs₃NO₄ from the Materials Project"]}, "unpaired_electrons": {"+1": 0, "0": 1}, "capture_of_a_carrier": {"charge_before": 0, "captures": "hole", "zero_phonon_line_eV": 2.26, "relaxation_energy_eV": 1.22, "mean_phonon_energy_meV": 98, "huang_rhys_factor": null, "classical_barrier_to_nonradiative_capture_eV": 0.22, "emission_peak_if_radiative_eV": 1.05, "emission_width_at_300_K_eV": 0.83}}, "ground_state": {"method": "r²SCAN", "program": "our DFT code", "energy_above_hull_meV_per_atom": 0, "magnetic_order": "none"}, "notes_on_the_results": {"notes": ["Aligned by the mean electrostatic potential, HSE06's valence-band top lies 0.87 eV below r²SCAN's, and its conduction-band bottom 0.64 eV above r²SCAN's, whose gap is 2.79 eV with the supercell's settings. Unless it is said below, a deep level stays put while those edges move, so its depth changes by that edge's shift.", "The formation energies and levels are from single points in our DFT code with r²SCAN, at the same k-point, on the structures that VASP relaxed: the perfect cell's and the defect's at charges of +1, 0 and −1, and also as the trapped electron distorts it. The elements' energies are our DFT code's too, as the chemical potentials are. The structures, the spins, the orbitals that decide which states count and the relaxation that follows a capture are VASP's. So are r²SCAN's own gap and band edges above, and the energy by which the perfect crystal traps a carrier, which therefore compares only roughly with the energies here.", "At the level (+1/0) the electron is localised in an antibonding orbital around one N (one with 2 O neighbours). Its energy is taken from the orbital that it fills, in the distorted cell with that orbital empty, since r²SCAN would spread it out, and moves with the conduction-band bottom from r²SCAN to HSE06. It isn't known whether the defect can turn negative, since no starting structure put a second electron into the first one's distortion.", "At a charge of +1, it has 8 O at 2.78 to 3.27 Å and 4 N at 3.17 to 3.59 Å, where Cs had 8 O at 3.09 to 3.47 Å and 4 N at 3.45 to 3.76 Å. At a charge of 0 the defect has the localised electron. 46% of its orbital is on one N, with 50% in all on two O nearby. The N's 2 bonds to O, of 1.26 Å, lengthen by between 0.07 and 0.11 Å. The N moves 0.42 Å relative to those neighbours.", "By these energies the crystal can't form from N₂ and O₂ at 1000 K and 1 bar (−1.03 eV for N and −1.10 eV for O), so the growth that needs the least of those gases is taken, whether or not it is the best.", "At a charge of 0 the defect can capture a hole from the valence-band top, which frees 2.26 eV. The atoms then move, by 9.6 amu^½ Å in mass-weighted distance, and give 1.22 eV to phonons, so the emission peaks at 1.05 eV. Of that relaxation, 0.28 eV is the correction for the cell's size, mostly for the ions' polarisation beyond it. The motion and its forces are only those within the cell. By the forces that set off that motion, the phonons' mean energy is 98 meV, and so the Huang–Rhys factor is 12. That makes the band 0.81 eV wide at half its height in the cold, and 0.83 eV at 300 K. The two states' parabolas cross 0.22 eV up, which is the classical barrier to capture without light. Any error in HSE06's gap passes into these energies. Stiff modes rule the phonons' mean energy, and far softer ones the atoms' motion, so that Huang–Rhys factor can't be trusted. The hole is taken from its band's edge, though by this method it first traps itself in this crystal, by 1.28 eV, which would lower the zero-phonon line by as much. In our tests in GaN, this method's emission peaks were 0.15 to 0.9 eV too low.", "At a charge of −1 the extra electrons spread widely from each of the search's usual starting structures that settled in PBEsol, whose conduction band lies too low. So four distorted starting structures were relaxed again at a k-point where that band lies 0.05 eV higher. None gave a settled structure with those electrons localised in the gap. A DX centre isn't ruled out.", "By this method an electron also traps itself in the perfect crystal, by 1.29 eV, so no more than the rest of its depth binds it to the defect.", "With the Fermi level less than 1.05 eV above the valence-band top its energy is below zero, so it would form until it had pushed the Fermi level back.", "Only the nearest neighbours are listed, so longer bonds may be left out. HSE06 often makes so wide a gap too narrow, by a few tenths of an eV or, in the widest, by over 2 eV, so levels may lie further from one edge or both than is given, and one just inside the true gap may be missed. The edges' error also passes into the formation energies of charged states, and of those with a shallow or localised carrier."]}, "run_times": {"this_property": ["Our DFT code, r²SCAN single point (12 atoms, 36 k-points): 9 s on 4 vCPUs (Intel Xeon).", "Our DFT code, HSE06 single point with band energies (12 atoms, 36 k-points, bands at 3 k-points): 27 s on 16 vCPUs (AMD EPYC).", "Our DFT code, r²SCAN single point with band energies (12 atoms, 100 k-points, bands at 4 k-points): 20 s on 4 vCPUs (Intel Xeon).", "Our DFT code, r²SCAN DFPT Γ-point phonons, permittivity and Born charges with their ground state (12 atoms, 100 k-points, further k-points of its own for the field's response): 17 s on 16 vCPUs (AMD EPYC).", "pydefect, finite-size charge corrections, 20 runs: 1 to 4 s each on 4 vCPUs, summing to 51 s.", "Our DFT code, r²SCAN single point, 5 runs (48 atoms, 1 k-point): from 13 s (charged cell) to 73 s (spin-polarised, charged cell) on 4 vCPUs (Intel Xeon), summing to 3.3 min.", "Our DFT code, r²SCAN single point with band energies (12 atoms, 100 k-points, bands at 14 k-points): 23 s on 4 vCPUs (Intel Xeon).", "Its runs, timed or not, include those on the perfect crystal, and any on an element, but not those behind its hull of competing phases."]}}